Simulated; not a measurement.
{"material": "amorphous Si₈₇Mg₁₃ oxynitride with 58% N", "nominal_atomic_percent": {"Mg": 5.31, "N": 34.32, "O": 24.85, "Si": 35.52}, "how_its_cells_were_made": "The learned potential PET-MAD-S 1.6 cooled 6 melts of about 99 atoms (starting temperature 3900 to 4300 K) at 86 to 95 K/ps, with its pressure corrected to DFT's, to 45% of their starting temperature, and then to 300 K in a few ps. VASP, in r²SCAN+rVV10 without spin, then relaxed each glass's atoms and volume at 0 K. Springs kept the hot anions from pairing. So fast a quench leaves more disorder than a real glass has, and the composition may really crystallise or unmix.", "cell": "Number 2 of 6. One cell's values scatter about the glass's.", "atoms_in_the_cell": {"Mg": 6, "N": 34, "O": 25, "Si": 35}, "structure": {"method": "A learned potential's quench, last relaxed in r²SCAN+rVV10 by our DFT code.", "cubic_cell_side_angstrom": 10.746, "positions_angstrom": {"Mg": [[6.15, 2.69, 0.14], [2.55, 1.6, 9.33], [9.75, 0.43, 10.2], [2.72, 6.61, 8.07], [6.43, 1.94, 5.08], [0.74, 8.3, 2.46]], "N": [[1.06, 7.97, 8.28], [3.33, 4.24, 10.64], [2.33, 7.58, 3.5], [1.84, 10.2, 6.56], [6.06, 10.17, 1.05], [5.26, 5.65, 10.16], [1.14, 3.16, 9.39], [7.56, 2.01, 1.37], [8.84, 0.87, 5.64], [4.78, 9.73, 6.74], [0.88, 4.4, 1.2], [4.81, 2.65, 3.88], [6.78, 0.56, 3.66], [0.86, 10.3, 3.59], [5.4, 3.03, 9.12], [2.69, 3.61, 5.45], [10.38, 3.85, 6.18], [9.49, 6.39, 7.21], [9.0, 4.41, 2.13], [4.88, 1.43, 1.43], [3.68, 1.31, 7.71], [3.17, 0.72, 4.96], [10.13, 9.25, 6.98], [2.56, 2.46, 2.78], [3.28, 7.38, 6.24], [3.02, 0.03, 10.65], [1.2, 8.37, 0.32], [0.66, 4.28, 3.67], [0.66, 1.78, 5.36], [4.98, 4.25, 1.98], [10.47, 2.08, 2.29], [3.76, 4.93, 7.76], [0.62, 6.7, 5.68], [4.88, 5.28, 4.83]], "O": [[10.39, 6.75, 2.43], [8.42, 9.3, 4.83], [5.05, 7.5, 8.24], [8.96, 5.55, 4.65], [0.37, 0.01, 0.91], [7.09, 3.73, 4.01], [0.8, 10.52, 9.21], [3.67, 9.41, 2.0], [9.33, 4.4, 8.98], [1.49, 5.92, 9.71], [5.94, 10.32, 9.2], [6.56, 8.03, 10.35], [9.16, 10.59, 2.67], [6.3, 1.2, 7.12], [9.54, 2.42, 10.54], [9.86, 1.92, 7.97], [6.09, 7.45, 5.84], [7.39, 6.17, 8.74], [9.8, 6.87, 9.84], [8.38, 9.98, 10.22], [7.52, 9.65, 7.28], [3.84, 6.75, 1.45], [6.86, 6.09, 3.37], [5.04, 7.83, 3.54], [5.22, 3.21, 6.38]], "Si": [[6.12, 10.37, 7.61], [4.07, 4.42, 6.18], [6.08, 6.88, 9.37], [0.63, 7.34, 9.89], [1.07, 3.17, 2.41], [6.86, 9.63, 10.41], [9.06, 2.74, 1.46], [10.69, 0.4, 2.48], [10.02, 5.49, 5.86], [1.48, 0.26, 4.98], [1.64, 4.4, 10.42], [4.31, 10.55, 0.99], [6.53, 0.82, 2.01], [4.78, 8.02, 6.68], [3.26, 2.31, 4.44], [0.99, 3.49, 5.16], [10.23, 3.07, 9.16], [5.75, 6.72, 4.44], [8.28, 10.73, 4.03], [4.44, 4.42, 9.21], [1.55, 9.97, 0.0], [8.97, 5.96, 8.76], [8.75, 9.96, 6.29], [4.16, 2.7, 2.24], [10.6, 5.21, 2.37], [5.5, 4.2, 3.66], [0.84, 9.65, 7.8], [2.15, 7.21, 5.06], [9.99, 2.07, 6.29], [8.07, 4.95, 3.46], [5.09, 2.2, 7.71], [4.33, 5.36, 0.81], [3.72, 7.91, 2.62], [10.64, 7.59, 7.0], [3.45, 0.11, 6.57]]}}, "density": {"method": "The volume that VASP's r²SCAN+rVV10 gave after the learned potential's quench.", "known_error": "It was 4% from the measured density (root mean square) in 45 oxide glasses and dense films.", "g_per_cm3": 2.68}, "thermal_conductivity": {"method": "Calculated by the harmonic theory of Allen and Feldman, in r²SCAN+rVV10 without spin, by our plane-wave PAW DFT code. That relaxed the cell's atoms again at its volume, to 0.003 eV/Å, and found its force constants by perturbation theory, at 500 eV and Γ. They were interpolated to 4×4×4 wavevectors, with the long-ranged forces of the Born charges. A mode's diffusivity sums its couplings to the others by the heat flux, and we gave that sum's delta function a Gaussian's standard deviation of 1.6 meV, which is four spacings of the lower half of the modes. The modes have Bose–Einstein statistics, and the structure is frozen at every temperature. Anharmonicity, the long free paths of sound waves, any electrons' heat and a film's interfaces are left out.", "known_error": "It usually reads low, and it failed its check on films. For about 55 bulk oxide glasses at room temperature, it gave a median 0.8 of the measured value, and 0.65 to 1.1 for eight in ten. About a quarter of those were measured as diffusivities, which we multiplied by our own heat capacities. For 19 oxide and nitride films the median was 0.8 too, but that range was 0.5 to 1.6, and it predicted the changes between one laboratory's films no better than assuming none. In–Zn and In–Ga–Zn oxides read 0.45 to 0.75, and no oxide of Hf or Zr could be checked. Other temperatures are nearly unchecked, and the cold values can be much lower still, as Si₃N₄'s was at 100 K.", "at_300_k_w_per_m_k": 1.16, "along_x_y_and_z_at_300_k_w_per_m_k": [1.14, 1.11, 1.24], "by_temperature_w_per_m_k": {"100 K": 0.477, "150 K": 0.733, "200 K": 0.92, "250 K": 1.06, "300 K": 1.16, "400 K": 1.3, "500 K": 1.39, "600 K": 1.45}}, "dielectric_response": {"method": "Perturbation theory in r²SCAN+rVV10 by our DFT code, on a shifted 2×2×2 mesh, with the ions' part from the harmonic modes at Γ. One soft mode can dominate that part in a cell.", "known_error": "These weren't themselves checked against measurements. In 356 oxide cells both constants were a median 2% above those of a method in VASP, whose static constant erred by about 25% against measured oxides. That one was 1.6 to 1.8 times too high for five of nine films with much La or Zr, and only 0.4 to 0.6 of the four highest measured constants, those of Nb₂O₅, SrTa₂O₆, LaLuO₃ and a bismuth borate.", "electronic_dielectric_constant": 3.16, "static_dielectric_constant": 7.06, "mean_born_charges_e": {"Mg": 2.07, "N": -2.21, "O": -1.9, "Si": 3.14}}, "run_times": ["r²SCAN+rVV10 relaxation, perturbation theory with a field and Allen–Feldman sums in our DFT code (100 atoms): 350 s on 16 vCPUs (AMD EPYC)."]}